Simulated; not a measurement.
{"formula": "Ba2MgGa4Sn3", "space_group": "P-4m2", "property": "relaxed structure and formation energy", "method": {"name": "r²SCAN", "program": "dft", "known_error": "On alloys and other crystals with few anions or none in our tests, it missed measured formation enthalpies by 0.05 eV per atom and volumes by 1.5% on average. Its competing phases and elements may have used any of our builds. Put on one zero, their energies agreed within 0.13 meV per atom in nine of ten, but about one magnetic run in fifty ended in another state."}, "notes": ["A learned potential took the relaxation's first steps, and DFT finished it. No distortion of lower symmetry was looked for, except any that an order of spins or orbitals brings, so the crystal may be unstable against one.", "The values with spin–orbit coupling rest on a further run, with no atom moved. All the others leave it out.", "The hull is built from a list of measured and predicted phases of these elements, in the same method. Most of those were relaxed by a learned potential and then loosely by DFT, which in a few left the potential's cell as it was.", "The states at the Fermi level are averaged over about 0.1 eV.", "A label such as Ga1 counts that element's sites, in the structure's order.", "Our list of phases has no other structure of this formula, so none was compared.", "r²SCAN puts grey tin, the reference for Sn, about 0.1 eV per atom too far below white tin, the metal (against the real difference in Mehl et al., arXiv:2010.07168). So a metal's formation energy can be about 0.1 eV too high for each Sn atom, as our fit to measured intermetallics also finds, with a wide scatter. That changes its energy above the hull only where elemental Sn is a competing phase."], "values": {"formation_energy_eV_per_atom": -0.427, "energy_above_hull_meV_per_atom": 77, "cohesive_energy_eV_per_atom": 3.12, "band_gap_eV": 0.0, "states_at_fermi_level_per_eV_per_atom": 0.34, "unenhanced_sommerfeld_coefficient_mJ_per_K2_per_mol_of_atoms": 0.81, "density_g_per_cm3": 5.79, "volume_Å3_per_atom": 26.79, "magnetic_order": "none", "formation_energy_with_spin_orbit_eV_per_atom": -0.427, "band_gap_with_spin_orbit_eV": 0.0, "states_at_fermi_level_with_spin_orbit_per_eV_per_atom": 0.34, "dimensions_of_bonding": 3, "is_polar": false, "nearest_neighbours_Å": {"Ga–Sn": 2.73, "Mg–Ga": 2.84, "Ba–Ga": 3.64}, "neighbours": {"Ba": "8 Ga (4 at 3.64 and 4 at 3.78 Å), 2 Mg at 3.73 Å and 6 Sn (2 at 3.73 and 4 at 3.74 Å) [1 more Sn at 4.01 Å]", "Mg": "4 Ga at 2.84 Å, 4 Sn at 3.50 Å and 4 Ba at 3.73 Å", "Ga1 and Ga2": "4 Sn at 2.82 Å, 4 Ga at 3.50 Å and 4 Ba at 3.64 Å", "Ga3": "3 Sn (1 at 2.73 and 2 at 2.84 Å), 2 Mg at 2.84 Å and 4 Ba at 3.78 Å", "Sn1": "4 Ga at 2.84 Å, 4 Mg at 3.50 Å and 4 Ba at 3.73 Å", "Sn2": "5 Ga (1 at 2.73 and 4 at 2.82 Å) and 4 Ba at 3.74 Å [1 more Ba at 4.01 Å]"}, "lowest_mixture_of_other_formulas": [{"formula": "BaGa4", "space_group": "I4/mmm", "share_of_atoms": 0.5, "formation_energy_eV_per_atom": -0.509, "structure_is_from": "the Materials Project"}, {"formula": "BaSn2", "space_group": "P-3m1", "share_of_atoms": 0.225, "formation_energy_eV_per_atom": -0.696, "structure_is_from": "the Materials Project"}, {"formula": "BaMg4Sn3", "space_group": "P4/mmm", "share_of_atoms": 0.2, "formation_energy_eV_per_atom": -0.464, "structure_is_by_analogy": true}, {"formula": "Sn", "share_of_atoms": 0.075}], "energy_above_that_mixture_meV_per_atom": 77}, "structure": {"cell": {"a": 4.955, "c": 10.911}, "sites": [["Ba", "2g", 0, 0.5, 0.2559], ["Mg", "1a", 0, 0, 0], ["Ga", "1c", 0.5, 0.5, 0.5], ["Ga", "1d", 0, 0, 0.5], ["Ga", "2g", 0, 0.5, 0.8736], ["Sn", "1b", 0.5, 0.5, 0], ["Sn", "2g", 0, 0.5, 0.6234]], "relaxed_in": "r²SCAN", "before_relaxation": {"source": "a calculated one from the Alexandria database", "space_group": "P-4m2", "cell": {"a": 4.986, "c": 11.083}, "sites": [["Ba", "2g", 0, 0.5, 0.2568], ["Mg", "1a", 0, 0, 0], ["Ga", "1c", 0.5, 0.5, 0.5], ["Ga", "1d", 0, 0, 0.5], ["Ga", "2g", 0, 0.5, 0.8715], ["Sn", "1b", 0.5, 0.5, 0], ["Sn", "2g", 0, 0.5, 0.6221]]}}, "notes_on_the_results": {"notes": ["The formation energy is relative to bcc Ba, hcp Mg, α-Ga and grey Sn.", "No moments survive from a start with parallel spins."]}, "run_times": {"relaxation_and_ground_state": ["The learned potential PET-MAD, first guess at the structure, which DFT may not use (10 atoms): 11 s on 4 vCPUs (Intel Xeon).", "r²SCAN single point, 4 runs (10 atoms): from 7 s (128 k-points, light settings) to 15 s (384 k-points) on 4 vCPUs (AMD EPYC), summing to 46 s.", "r²SCAN relaxation (10 atoms, 144 k-points, 5 steps): 20 s on 16 vCPUs (Intel Xeon).", "r²SCAN single point with band energies (10 atoms, 192 k-points, bands at 104 k-points): 17 s on 16 vCPUs (Intel Xeon).", "r²SCAN single point with density of states (10 atoms, 64 k-points, 512-point k-mesh for the density of states): 19 s on 4 vCPUs (AMD EPYC).", "r²SCAN+SOC single point with density of states (10 atoms, 64 k-points, 512-point k-mesh for the density of states): 16 s on 16 vCPUs (AMD EPYC).", "Together these used 19 vCPU-minutes."]}}